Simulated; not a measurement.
{"formula": "ZnInAlTe2Se2", "space_group": "P1", "property": "Raman spectrum", "method": {"name": "harmonic modes at Γ, from force constants by displacements in r²SCAN+rVV10, and Born charges and Raman tensors by perturbation theory in r²SCAN, with Placzek's formula for a powder's areas at 532 nm and 300 K, off resonance", "program": "The DFT code, with our own scripts for the modes, their symmetries and their areas", "known_error": "In our tests on 40 insulators, half of 110 measured Raman lines were met within 1.4%, and nine in ten within 7%; the line of largest area was the one that is measured strongest in 8 of 10 crystals (whose spectra we took from memory), and no efficiency was set against a measured one."}, "notes": ["Strongest means of largest area. Widths aren't calculated, and a narrow line may stand taller.", "Only a few kinds of bond are examined in naming a mode's motion, so it may also stretch others.", "Stability away from Γ wasn't calculated.", "The values leave out spin–orbit coupling.", "The remaining notes are on the crystal's structure and ground state.", "The gap in r²SCAN+rVV10 is typically 20 to 30% too narrow, by our tests.", "With spin–orbit coupling a gap in r²SCAN+rVV10 is usually too narrow, so it needn't be nearer the real one than the gap without."], "caution": "Some of these results are doubtful; see the notes after them.", "values": {"lines_allowed_by_symmetry": 18, "strongest_line_cm-1": 120, "strongest_line_percent_of_area": 53, "strongest_line_efficiency_1e-9_per_cm_per_sr": 6400, "total_efficiency_1e-9_per_cm_per_sr": 12000, "lines": [{"frequency_cm-1": 63, "symmetry": "A", "area_percent_of_strongest": 1, "kinetic_energy_and_motion": "Te 42%, In 21%, Zn 21%"}, {"frequency_cm-1": 64, "symmetry": "A", "area_percent_of_strongest": 1, "kinetic_energy_and_motion": "Te 33%, Zn 22%, In 22%"}, {"frequency_cm-1": 85, "symmetry": "A", "area_percent_of_strongest": 3, "kinetic_energy_and_motion": "Te 54%"}, {"frequency_cm-1": 86, "symmetry": "A", "area_percent_of_strongest": 4, "kinetic_energy_and_motion": "Se 29%, Te 23%, In 23%"}, {"frequency_cm-1": 90, "symmetry": "A", "area_percent_of_strongest": 15, "kinetic_energy_and_motion": "Te 56%, Se 21%"}, {"frequency_cm-1": 100, "symmetry": "A", "area_percent_of_strongest": 18, "kinetic_energy_and_motion": "Se 60%, In 21%"}, {"frequency_cm-1": 120, "symmetry": "A", "area_percent_of_strongest": 100, "kinetic_energy_and_motion": "Se 58%, Te 40%"}, {"frequency_cm-1": 152, "symmetry": "A", "area_percent_of_strongest": 17, "kinetic_energy_and_motion": "Te 58%, Se 27%"}, {"frequency_cm-1": 166, "symmetry": "A", "area_percent_of_strongest": 5, "kinetic_energy_and_motion": "Te 51%, Se 30%"}, {"frequency_cm-1": 169, "symmetry": "A", "area_percent_of_strongest": 3, "kinetic_energy_and_motion": "Zn 63%, Te 31%"}, {"frequency_cm-1": 173, "symmetry": "A", "area_percent_of_strongest": 5, "kinetic_energy_and_motion": "Te 48%, In 47%"}, {"frequency_cm-1": 180, "symmetry": "A", "area_percent_of_strongest": 4, "kinetic_energy_and_motion": "Se 46%, Zn 46%; stretches Zn–Se"}, {"frequency_cm-1": 196, "symmetry": "A", "area_percent_of_strongest": 3, "kinetic_energy_and_motion": "Se 54%, In 24%, Zn 15%"}, {"frequency_cm-1": 197, "symmetry": "A", "area_percent_of_strongest": 4, "kinetic_energy_and_motion": "Se 50%, Zn 32%; stretches Zn–Se"}, {"frequency_cm-1": 203, "symmetry": "A", "area_percent_of_strongest": 3, "kinetic_energy_and_motion": "Se 64%, In 32%"}, {"frequency_cm-1": 308, "symmetry": "A", "area_percent_of_strongest": "<1", "kinetic_energy_and_motion": "Al 87%"}, {"frequency_cm-1": 321, "symmetry": "A", "area_percent_of_strongest": 2, "kinetic_energy_and_motion": "Al 85%; stretches Al–Se"}, {"frequency_cm-1": 352, "symmetry": "A", "area_percent_of_strongest": "<1", "kinetic_energy_and_motion": "Al 83%; stretches Al–Se"}], "optical_modes_by_where_symmetry_allows_them": {"Raman and infrared": "18A"}, "mean_electronic_permittivity": 7.31}, "structure": {"cell": {"a": 5.735, "b": 5.843, "c": 7.154, "alpha": 112.98, "beta": 113.24, "gamma": 90.08}, "sites": [["Zn", "1a", 0, 0, 0], ["In", "1a", 0.2698, 0.7639, 0.4976], ["Al", "1a", 0.4985, 0.5338, 0.9952], ["Te", "1a", 0.0924, 0.167, 0.7368], ["Te", "1a", 0.8464, 0.37, 0.2586], ["Se", "1a", 0.3969, 0.8993, 0.2369], ["Se", "1a", 0.6493, 0.6235, 0.7569]], "relaxed_in": "r²SCAN+rVV10", "starting_structure": "a calculated one from the Open Quantum Materials Database"}, "ground_state": {"method": "r²SCAN+rVV10", "program": "dft", "energy_above_hull_meV_per_atom": 53, "magnetic_order": "none"}, "notes_on_the_results": {"notes": ["In the vibration at 120 cm⁻¹, with the largest move of an atom taken as 0.1 Å, the first-order changes of length include +0.02 Å for Al–Se (2.41 Å long), +0.03 to +0.04 Å for Zn–Se (2.48 Å long), +0.03 Å for In–Se (2.62 Å long), +0.01 to +0.02 Å for Al–Te (2.63 Å long), +0.04 to +0.05 Å for Zn–Te (2.65 Å long) and +0.04 Å for In–Te (2.78 Å long).", "For the three strongest lines, the sites with at least 15% of the kinetic energy are: Se2 (30%), Se1 (28%), Te2 (21%) and Te1 (19%) in the A line at 120 cm⁻¹; Se2 (33%), Se1 (27%) and In (21%) in the A line at 100 cm⁻¹; Te2 (30%) and Te1 (28%) in the A line at 152 cm⁻¹. An element's sites are numbered in the structure's order.", "With a least direct gap of only 1.72 eV in r²SCAN+rVV10, the Raman strengths are rough, and in our test a gap of 1.2 eV gave ZnO the wrong strongest line. They grow fast as a gap narrows, so any error in the gap shows in them, and a laser of 2.33 eV that is near the real gap, or above it, gives other strengths, by resonance.", "Polar modes are given at their transverse frequencies, with only the Raman area that is scattered within about 15 cm⁻¹ of those. Their longitudinal and oblique waves scatter at other frequencies, up to 367 cm⁻¹, and are left out of the lines, the total and the shares."]}, "run_times": {"this_property": ["r²SCAN+rVV10 finite-difference Γ-point phonons with their ground state (7 atoms, 96 k-points): 2.6 min on 16 vCPUs (Intel Xeon).", "r²SCAN DFPT permittivity and Born charges with their ground state (7 atoms, 96 k-points, 294-point k-mesh for the density and further k-points of its own for the field's response): 2.1 min on 16 vCPUs (Intel Xeon).", "r²SCAN DFPT Raman tensors and χ⁽²⁾ with their ground state (7 atoms, 4×4×4 k-mesh, 448-point k-mesh for the density and further k-points of its own for the field's response): 10 min on 16 vCPUs (Intel Xeon).", "Together these used 4.0 vCPU-hours."]}}